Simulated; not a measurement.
{"formula": "Pt12AgSb3", "space_group": "P4/mmm", "property": "relaxed structure and formation energy", "method": {"name": "r²SCAN", "program": "our DFT code", "known_error": "On alloys and other crystals with few anions or none in our tests, it missed measured formation enthalpies by 0.05 eV per atom and volumes by 1.5% on average. Its competing phases and elements may have used any of our builds. Put on one zero, their energies agreed within 0.13 meV per atom in nine of ten, but about one magnetic run in fifty ended in another state."}, "notes": ["A learned potential took the relaxation's first steps, and DFT finished it. No distortion of lower symmetry was looked for, except any that an order of spins or orbitals brings, so the crystal may be unstable against one.", "The values with spin–orbit coupling rest on a further run, with no atom moved. All the others leave it out. In our tests on six compounds, our DFT code and VASP differed by 0.01 eV per atom on average in the coupling's effect on the formation energy.", "The hull is built from a list of measured and predicted phases of these elements, in the same method. Most of those were relaxed by a learned potential and then loosely by DFT, which in a few left the potential's cell as it was.", "In our tests the cohesive energies of 22 transition metals missed by 0.4 eV per atom on average, and a compound carries its elements' errors in proportion.", "The states at the Fermi level are averaged over about 0.1 eV.", "A label such as Pt1 counts that element's sites, in the structure's order.", "The formation energy is relative to fcc Pt, fcc Ag and rhombohedral Sb.", "Our list of phases has no other structure of this formula, so none was compared."], "values": {"formation_energy_eV_per_atom": -0.142, "energy_above_hull_meV_per_atom": 66, "cohesive_energy_eV_per_atom": 5.06, "band_gap_eV": 0.0, "states_at_fermi_level_per_eV_per_atom": 0.39, "unenhanced_sommerfeld_coefficient_mJ_per_K2_per_mol_of_atoms": 0.92, "density_g_per_cm3": 17.77, "volume_Å3_per_atom": 16.43, "magnetic_order": "none", "formation_energy_with_spin_orbit_eV_per_atom": -0.104, "band_gap_with_spin_orbit_eV": 0.0, "states_at_fermi_level_with_spin_orbit_per_eV_per_atom": 0.43, "dimensions_of_bonding": 3, "is_polar": false, "nearest_neighbours_Å": {"Pt–Sb": 2.71, "Pt–Pt": 2.81, "Pt–Ag": 2.83}, "neighbours": {"Pt1": "8 Pt at 2.83 Å and 4 Ag at 2.85 Å [cuboctahedron]", "Pt2 and Pt5": "8 Pt at 2.81 to 2.85 Å and 4 Sb at 2.83 to 3.07 Å [cuboctahedron]", "Pt3": "8 Pt (4 at 2.81 and 4 at 2.96 Å) and 4 Sb at 2.87 Å [cuboctahedron]", "Pt4": "2 Sb at 2.71 Å, 8 Pt (2 at 2.83, 4 at 2.85 and 2 at 2.96 Å) and 2 Ag at 2.83 Å [cuboctahedron]", "Ag": "12 Pt (8 at 2.83 and 4 at 2.85 Å) [cuboctahedron]", "Sb1": "12 Pt (8 at 2.83 and 4 at 2.85 Å) [cuboctahedron]", "Sb2": "12 Pt (4 at 2.71, 4 at 2.87 and 4 at 3.07 Å) [cuboctahedron]"}, "shortest_distances_of_other_pairs_Å": {"Ag–Sb": 3.78}, "lowest_mixture_of_other_formulas": [{"formula": "Pt5Sb2", "space_group": "Cmcm", "share_of_atoms": 0.656, "formation_energy_eV_per_atom": -0.302, "structure_is_by_analogy": true}, {"formula": "Pt", "share_of_atoms": 0.219}, {"formula": "PtAg", "space_group": "R-3m", "share_of_atoms": 0.125, "formation_energy_eV_per_atom": -0.082, "structure_is_from": "the Materials Project"}], "energy_above_that_mixture_meV_per_atom": 66}, "structure": {"cell": {"a": 4.033, "c": 16.165}, "sites": [["Pt", "1a", 0, 0, 0], ["Pt", "1b", 0, 0, 0.5], ["Pt", "2g", 0, 0, 0.2564], ["Pt", "4i", 0, 0.5, 0.1225], ["Pt", "4i", 0, 0.5, 0.3771], ["Ag", "1c", 0.5, 0.5, 0], ["Sb", "1d", 0.5, 0.5, 0.5], ["Sb", "2h", 0.5, 0.5, 0.2341]], "relaxed_in": "r²SCAN", "before_relaxation": {"source": "a calculated one from the Alexandria database", "space_group": "P4/mmm", "cell": {"a": 4.063, "c": 16.297}, "sites": [["Pt", "1a", 0, 0, 0], ["Pt", "1b", 0, 0, 0.5], ["Pt", "2g", 0, 0, 0.2557], ["Pt", "4i", 0, 0.5, 0.1229], ["Pt", "4i", 0, 0.5, 0.3766], ["Ag", "1c", 0.5, 0.5, 0], ["Sb", "1d", 0.5, 0.5, 0.5], ["Sb", "2h", 0.5, 0.5, 0.2353]]}}, "notes_on_the_results": {"notes": ["No lower state came from starting with parallel or opposed spins."]}, "run_times": {"relaxation_and_ground_state": ["The learned potential PET-MAD, first guess at the structure, which DFT may not use (16 atoms): 9 s on 4 vCPUs (AMD EPYC).", "Our DFT code, r²SCAN single point, 5 runs (16 atoms): from 26 s (144 k-points, light settings) to 65 s (144 k-points, spin-polarised, light settings) on 4 vCPUs (Intel Xeon), summing to 3.8 min.", "Our DFT code, r²SCAN single point, 4 runs: from 14 s to 50 s (both of those: 32 atoms, 72 k-points, spin-polarised, light settings) on 16 vCPUs, summing to 2.0 min.", "Our DFT code, r²SCAN relaxation (16 atoms, 243 k-points, 6 steps): 11 s on 16 vCPUs (AMD EPYC).", "Our DFT code, r²SCAN single point with band energies (16 atoms, 196 k-points, bands at 103 k-points): 27 s on 16 vCPUs (Intel Xeon).", "Our DFT code, r²SCAN single point with density of states (16 atoms, 98 k-points, 784-point k-mesh for the density of states): 17 s on 16 vCPUs (Intel Xeon).", "Our DFT code, r²SCAN+SOC single point with density of states (16 atoms, 98 k-points, 784-point k-mesh for the density of states): 67 s on 16 vCPUs (Intel Xeon).", "Together these used 80 vCPU-minutes."]}}